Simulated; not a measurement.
{"formula": "ScPtZn", "space_group": "Cmcm", "property": "surface energy and work function", "of": {"face": "(0 0 1)", "termination": "half a plane of Zn, with ScPt at 1.31 Å beneath it as cut"}, "method": {"name": "r²SCAN on a slab", "program": "dft", "known_error": "In our r²SCAN tests, work functions were 0.2 eV too low on average and up to 0.7 (37 faces of 16 crystals), and five elements' mean surface energies within 21% of measurement; compounds' are untested."}, "notes": ["The surface stress is rough: in our test on one face of a metal, it went from 0.8 to 1.9 N/m with the mesh and the thickness.", "The cut leaves half of one plane on each side, and a face that ends in a whole plane can have very different values.", "The slab is bare and stoichiometric. A learned potential (PET-OMat) chose its cut and starting positions, from which r²SCAN relaxed it. A reconstruction may have been missed, and no other thickness was tried.", "The values leave out spin–orbit coupling."], "caution": "The crystal's structure or ground state is in some doubt; see the notes after the results.", "values": {"surface_energy_J_per_m2": 1.52, "work_function_eV": 3.97, "tensile_surface_stress_averaged_over_directions_N_per_m": 1.4, "outer_atoms_move_out_from_slab_middle_A": {"Zn": -0.12}}, "structure": {"cell": {"a": 4.232, "b": 9.251, "c": 5.241}, "sites": [["Sc", "4c", 0, 0.29, 0.25], ["Pt", "4c", 0, 0.599, 0.25], ["Zn", "4a", 0, 0, 0]], "relaxed_in": "r²SCAN", "starting_structure": "a calculated one from the Materials Project", "slab": {"atoms": 36, "thickness_A": 15.7, "surface_cell": {"a": 4.23, "b": 9.25, "gamma": 90.0}}}, "ground_state": {"method": "r²SCAN", "program": "dft", "energy_above_hull_meV_per_atom": 0, "magnetic_order": "none"}, "notes_on_the_results": {"notes": ["The cut breaks 15.3 Sc–Zn (2.99 to 3.16 Å), 10.2 Pt–Zn (2.65 Å), 10.2 Sc–Pt (2.81 Å), 10.2 Sc–Sc (3.45 Å) and 5.1 Zn–Zn (2.62 Å) bonds per nm², for the two new faces together.", "Another cut of this face gives 1.51 J/m², as the mean of its two sides.", "The remaining notes are on the crystal's structure and ground state.", "Learned potentials relaxed some other structures of this formula and put them higher, and DFT didn't calculate them, so one may still be lower."]}, "run_times": {"this_property": ["The learned potential PET-OMat, first guess at the structure, which DFT may not use (6 atoms): 9 s on 4 vCPUs (AMD EPYC).", "The learned potential PET-OMat, screening and relaxations of candidate slabs, 3 runs (at most 112 atoms): from 43 s (1 face) to 3.5 min (13 faces) on 16 vCPUs (AMD EPYC), summing to 5.1 min.", "r²SCAN relaxation in a fixed cell, 5 runs (cell with vacuum): from 19 s (18 atoms, 63 k-points, 4 steps) to 63 s (36 atoms, 36 k-points, 5 steps) on 16 vCPUs (AMD EPYC), summing to 3.4 min.", "r²SCAN single point, 10 runs: from 11 s (6 atoms, 2,079 k-points) to 43 s (18 atoms, 169 k-points, cell with vacuum) on 16 vCPUs (AMD EPYC), summing to 4.3 min.", "Together these used 3.4 vCPU-hours.", "These runs were for 5 cuts of its faces together."]}}